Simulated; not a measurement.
{"formula": "CePdGa3", "space_group": "Cmcm", "property": "surface energy and work function", "of": {"face": "(0 0 1)", "terminations": ["2 Ga, with CePdGa at 1.47 Å beneath it as cut", "CePdGa, with 2 Ga at 1.47 Å beneath it as cut"]}, "method": {"name": "r²SCAN on a slab", "program": "dft"}, "notes": ["The cut breaks 18.2 Ce–Ga (3.13 to 3.42 Å), 12.1 Ga–Ga (2.62 to 2.94 Å), 6.1 Ce–Pd (3.26 Å) and 6.1 Pd–Ga (2.54 Å) bonds per nm², for the two new faces together.", "The slab's two sides differ, so its energy and stress are their means, and any pair of numbers is in the order of the terminations.", "The slab is bare and stoichiometric. A learned potential (PET-OMat) chose its cut and starting positions, from which r²SCAN relaxed it, with its middle held.", "The remaining notes are on the crystal's structure and ground state.", "r²SCAN leaves the 4f electron of trivalent Ce at the Fermi level, which can make an insulator a metal. A partly filled 4f shell has several states in r²SCAN, and a calculation can end in one that is up to 0.1 eV per atom above the lowest.", "r²SCAN can give a metal moments that are too large, or that the real one lacks, and can choose the wrong order."], "caution": "Some of these results are doubtful; see the notes after them.", "values": {"mean_surface_energy_J_per_m2": null, "work_function_eV": null}, "structure": {"cell": {"a": 6.401, "b": 10.289, "c": 5.871}, "sites": [["Ce", "4c", 0, 0.2316, 0.25], ["Pd", "4c", 0, 0.9055, 0.25], ["Ga", "4c", 0, 0.6634, 0.25], ["Ga", "8e", 0.2854, 0, 0]], "relaxed_in": "r²SCAN", "starting_structure": "a calculated one from the Materials Project", "slab": {"atoms": 40, "thickness_A": 11.7, "surface_cell": {"a": 6.4, "b": 10.29, "gamma": 90.0}}}, "ground_state": {"method": "r²SCAN", "program": "dft", "energy_above_hull_meV_per_atom": 0, "magnetic_order": "antiferromagnetic"}, "notes_on_the_results": {"notes": ["Those differ slightly, which adds to the error of any difference between the runs, and can by itself fail a check.", "The slab, or the cell that it's set against, may not have kept the crystal's state of spins and orbitals. So its figures are unreliable, and none is given as a value.", "The remaining notes are on the crystal's structure and ground state.", "Learned potentials relaxed some other structures of this formula and put them higher, and DFT didn't calculate them, so one may still be lower."], "on_the_method": {"known_error": "None applies, since it gives no value."}}, "run_times": {"this_property": ["The learned potential PET-OMat, first guess at the structure, which DFT may not use (20 atoms): 4 s on 4 vCPUs (AMD EPYC).", "The learned potential PET-OMat, screening and relaxations of candidate slabs, 5 runs: from 12 s (at most 96 atoms) to 3.5 min (at most 96 atoms, 10 faces) on 16 vCPUs, summing to 8.1 min.", "r²SCAN relaxation in a fixed cell (40 atoms, 25 k-points, spin-polarised, cell with vacuum, 5 steps): 4.6 min on 16 vCPUs (Intel Xeon).", "r²SCAN relaxation in a fixed cell (100 atoms, 12 k-points, spin-polarised, cell with vacuum, 6 steps): 35 min on 32 vCPUs (Intel Xeon).", "r²SCAN single point, 5 runs (spin-polarised): from 4.6 min (20 atoms, 648 k-points) to 93 min (100 atoms, 24 k-points, cell with vacuum) on 16 vCPUs (Intel Xeon), summing to 2.0 h.", "r²SCAN relaxation in a fixed cell, with its SCF unconverged, 2 runs (40 atoms, 24 k-points, spin-polarised, cell with vacuum): 44 to 60 min each on 16 vCPUs (Intel Xeon).", "r²SCAN relaxation in a fixed cell (40 atoms, 24 k-points, spin-polarised, cell with vacuum, 5 steps): 3.4 h on 32 vCPUs (Intel Xeon).", "r²SCAN single point, with its SCF unconverged (40 atoms, 54 k-points, spin-polarised, cell with vacuum): 91 min on 16 vCPUs (Intel Xeon).", "r²SCAN single point (40 atoms, 54 k-points, spin-polarised, cell with vacuum): 4.3 h on 32 vCPUs (Intel Xeon).", "r²SCAN relaxation in a fixed cell, unfinished (40 atoms, 24 k-points, spin-polarised, cell with vacuum): 5.0 h on 32 vCPUs (Intel Xeon).", "Together these used 512 vCPU-hours.", "These runs were for 4 cuts of its faces together."]}}